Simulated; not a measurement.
{"formula": "SrRuO3", "space_group": "Pm-3m", "property": "Bader charges", "method": {"name": "r²SCAN, with Bader's analysis of the density", "program": "our DFT code", "known_error": "In our tests on over 100 crystals, our DFT code's and VASP's mean charges of an element differed by 0.01 e in the median, and by about 0.3 e at most, in perchlorates, where our DFT code's match a calculation with all the electrons."}, "notes": ["A Bader charge is not an oxidation state: in a salt it's usually smaller, and in an alloy it also counts how the atoms share the space.", "Our own script averages the atoms' charges, and gives any maximum of the density on a bond between two like atoms of a non-metal or metalloid to those atoms.", "Electrons between the atoms, as in an electride, count as an atom's unless the density has a maximum there.", "The remaining notes are on the crystal's structure and ground state.", "A real form can lie above another if it is made at high pressure or temperature. DFT can also misrank two forms, as r²SCAN puts rutile above anatase, and hcp Co above bcc.", "Without a U, r²SCAN can turn an insulating oxide or halide with moments into a metal.", "r²SCAN can give a metal moments that are too large, or that the real one lacks, and can choose the wrong order."], "caution": "The crystal's structure or ground state is in some doubt; see the notes after the results.", "values": {"mean_charges_e": {"Sr": 1.64, "Ru": 1.87, "O": -1.17}, "mean_basin_volumes_Å3": {"Sr": 15.8, "Ru": 10.1, "O": 11.7}}, "structure": {"cell": {"a": 3.938}, "sites": [["Sr", "1a", 0, 0, 0], ["Ru", "1b", 0.5, 0.5, 0.5], ["O", "3c", 0, 0.5, 0.5]], "relaxed_in": "r²SCAN", "starting_structure": "a calculated one from the Materials Project"}, "ground_state": {"method": "r²SCAN", "program": "our DFT code", "energy_above_hull_meV_per_atom": 26, "magnetic_order": "ferromagnetic"}, "notes_on_the_results": {"notes": ["The remaining notes are on the crystal's structure and ground state.", "The crystal lies 26 meV per atom above another structure of this formula, one from the Materials Project in space group Pnma.", "The ground state leaves out spin–orbit coupling, which is strong on Ru, and can change or remove the moments, and with them the order and any gap."]}, "run_times": {"this_property": ["Our DFT code, r²SCAN single point with Bader charges (5 atoms, 2,048 k-points, spin-polarised): 16 s on 4 vCPUs (Intel Xeon)."]}}